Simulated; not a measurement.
{"series": "Interstitial O, in a stack of amorphous HfO₂ between TaN(001) electrodes with 4.8 more O per nm², by its depth", "what_changes": "its depth", "about": "These values are gathered from the members' own records, and the series may have further members that aren't given here. A pair of members is compared in the methods that have both. The methods disagree on it if two put it in opposite orders, each by more than any stated margin, and it's otherwise too close to tell if one is within that margin. Signs are counted likewise. A percentage is null where the mean size is within the margin. Agreement between methods doesn't show that they're right.", "quantities": [{"quantity": "the formation energy at the electrode's Fermi level, with atoms from their elements, in eV"}, {"quantity": "the shift of the electron barrier at the nearer interface, in eV", "methods_and_checks": ["Plane-wave PAW DFT, with waves that fade out about a cutoff of 510 eV and end at 561, a shifted 2×2×1 k-mesh and 0.2 eV of Gaussian smearing, extrapolated to none. The meta-GGA r²SCAN relaxed all the atoms, and so did the screened hybrid HSE06 for a defect that was put over 3.5 Å into the oxide. The other values, with the meta-GGA LAK's and the GGA PBEsol's, are single points on r²SCAN's structures. Each functional's last run had a search for lower electronic states, and a free spin unless a note says otherwise. A hybrid gives the oxide the widest gap of these, and is the least suited to the metal. Against 10 measured barriers for electrons, in stacks with stoichiometric interfaces, HSE06 was 1.34 eV off on average (42% of their size), mostly too low. That failed our check, as it did no better between like cases than predicting no change. Against 8 measured barriers for electrons, in stacks with oxidised interfaces, HSE06 was 0.80 eV off on average (25% of their size), mostly too low. That failed our check, as it did no better between like cases than predicting no change. A defect's shift of the barrier had the measured sign in 9 of 9 cases in HSE06, as a median over sites, though 7 of those medians were under 0.1 eV. No formation energy or size of a shift was checked. The members also differ in their sites' own bonding. The cell is neutral, so any charge on the defect comes from the electrodes, whose Fermi level sets it. Every value is for this cell's 8.0 × 10¹³ defects per cm², with no correction to a lone defect. Inside the oxide that density favours smaller charges, lowers a positive defect's levels and raises a negative one's. No value has vibrations or temperature. "], "members": [{"member": "3.2 Å inside the electrode from interface 1", "note": "In r²SCAN the bonding also changed over 5 Å from the defect (Hf223–O302 and Hf292–O307), which is particular to this model, and the bands' shifts include that dipole. Atoms there moved by up to 0.7 Å, so in another cell the energy could differ by half an eV or more. ", "HSE06": 0.03, "LAK": 0.03, "r²SCAN": 0.03, "PBEsol": 0.02}, {"member": "2.2 Å from the electrode's outer plane at interface 1", "HSE06": 0.13, "LAK": 0.13, "r²SCAN": 0.13, "PBEsol": 0.12}, {"member": "1.9 Å from the electrode's outer plane at interface 2", "note": "In r²SCAN the bonding also changed over 5 Å from the defect (Ta6–N28), which is particular to this model, and the bands' shifts include that dipole.", "HSE06": 0.15, "LAK": 0.14, "r²SCAN": 0.14, "PBEsol": 0.14}], "agreement": {"margin": 0.02, "all methods": {"on_each_member's_sign": {"agree": 2, "disagree": 0, "too_close_to_tell": 1}, "on_each_pair's_order": {"agree": 2, "disagree": 0, "too_close_to_tell": 1}}, "LAK against HSE06": {"on_each_member's_sign": {"agree": 3, "disagree": 0}, "on_each_pair's_order": {"agree": 2, "disagree": 0, "too_close_to_tell": 1}, "mean_difference": -0.00333, "mean_absolute_difference_as_percent_of_the_mean_size": 3.2, "mean_absolute_difference_in_changes_between_members_as_percent_of_their_mean_size": 8.3}, "r²SCAN against HSE06": {"on_each_member's_sign": {"agree": 3, "disagree": 0}, "on_each_pair's_order": {"agree": 2, "disagree": 0, "too_close_to_tell": 1}, "mean_difference": -0.00333, "mean_absolute_difference_as_percent_of_the_mean_size": 3.2, "mean_absolute_difference_in_changes_between_members_as_percent_of_their_mean_size": 8.3}, "PBEsol against HSE06": {"on_each_member's_sign": {"agree": 2, "disagree": 0, "too_close_to_tell": 1}, "on_each_pair's_order": {"agree": 2, "disagree": 0, "too_close_to_tell": 1}, "mean_difference": -0.01, "mean_absolute_difference_as_percent_of_the_mean_size": 9.7, "mean_absolute_difference_in_changes_between_members_as_percent_of_their_mean_size": 0.0}}}]}